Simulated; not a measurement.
{"material": "amorphous Co₇₃B₂₁Mo₆", "nominal_atomic_percent": {"B": 21.0, "Co": 73.0, "Mo": 6.0}, "how_its_cells_were_made": "The learned potential PET-OMat-S 1.0 cooled 4 melts of about 100 atoms (starting temperature 2500 to 2600 K) at 69 to 73 K/ps, with its pressure corrected to DFT's, to 45% of their starting temperature, and then to 300 K in a few ps. VASP, in r²SCAN at one k-point, with collinear spin from a ferromagnetic start, then relaxed each glass's atoms and volume at 0 K. So fast a quench leaves more disorder than a real glass has, and the composition may really crystallise or unmix.", "cell": "Number 3 of 4. One cell's values scatter about the glass's.", "atoms_in_the_cell": {"B": 21, "Co": 73, "Mo": 6}, "structure": {"method": "A learned potential's quench, relaxed in r²SCAN by VASP.", "cubic_cell_side_angstrom": 9.985, "positions_angstrom": {"B": [[0.7, 4.91, 8.34], [8.87, 6.5, 5.52], [7.59, 2.33, 7.01], [5.9, 4.12, 3.32], [6.46, 7.41, 3.69], [1.25, 1.32, 1.32], [4.96, 7.52, 6.38], [2.31, 8.52, 7.16], [5.8, 0.49, 2.37], [5.99, 8.88, 8.78], [1.3, 5.31, 2.39], [2.54, 6.91, 9.92], [4.8, 4.1, 8.75], [7.28, 7.17, 2.08], [8.43, 1.0, 9.77], [2.16, 0.31, 5.1], [4.97, 3.21, 5.27], [8.91, 2.49, 5.9], [8.29, 3.41, 0.93], [3.59, 7.77, 2.7], [3.73, 0.06, 0.21]], "Co": [[3.24, 5.34, 1.54], [9.13, 6.43, 7.71], [7.08, 3.18, 5.13], [3.95, 1.7, 1.59], [9.01, 4.92, 9.64], [0.39, 7.83, 0.09], [8.0, 9.15, 1.26], [8.4, 8.17, 3.99], [5.03, 5.64, 7.23], [2.31, 9.64, 1.57], [3.84, 3.68, 3.33], [3.91, 8.03, 0.79], [7.83, 0.72, 5.6], [7.53, 3.12, 2.74], [5.68, 8.51, 2.34], [6.78, 7.18, 7.94], [5.24, 6.05, 2.53], [0.23, 0.11, 0.05], [5.04, 2.14, 9.46], [3.18, 3.64, 9.91], [1.46, 3.83, 4.01], [9.25, 3.88, 7.39], [5.61, 9.89, 0.4], [3.22, 4.24, 5.88], [2.31, 9.0, 9.15], [3.77, 2.49, 7.51], [6.11, 7.46, 0.28], [4.34, 0.23, 8.22], [5.55, 1.99, 3.64], [0.34, 8.95, 7.8], [2.05, 0.62, 7.16], [6.75, 7.15, 5.59], [3.79, 9.32, 5.99], [2.9, 5.1, 8.12], [8.24, 7.0, 9.88], [5.37, 3.82, 1.25], [5.94, 3.37, 7.29], [6.91, 1.7, 0.99], [6.11, 9.16, 6.84], [0.61, 7.59, 5.93], [2.04, 8.38, 4.19], [9.26, 1.61, 1.72], [9.58, 4.25, 2.29], [7.31, 5.21, 1.32], [4.56, 5.83, 9.75], [5.29, 5.2, 4.92], [5.51, 1.33, 6.08], [9.31, 4.28, 5.0], [1.0, 2.31, 5.7], [8.45, 8.58, 6.41], [1.78, 7.27, 1.95], [6.68, 5.1, 8.96], [9.3, 6.73, 1.93], [0.33, 6.26, 3.95], [6.75, 0.91, 8.34], [6.14, 9.46, 4.54], [1.83, 3.24, 1.79], [8.17, 9.04, 8.77], [1.62, 3.12, 7.74], [1.09, 5.23, 6.23], [4.21, 7.75, 8.25], [7.44, 5.15, 6.52], [3.38, 1.91, 5.15], [2.4, 1.42, 9.52], [1.21, 5.4, 0.3], [3.05, 6.85, 6.24], [7.68, 0.6, 3.22], [0.16, 0.01, 5.2], [1.57, 1.3, 3.35], [9.33, 2.13, 3.98], [7.65, 2.96, 9.05], [1.49, 6.87, 8.17], [4.6, 7.63, 4.41]], "Mo": [[3.89, 0.01, 3.5], [9.5, 1.3, 7.73], [2.82, 5.94, 3.99], [0.14, 9.21, 2.63], [0.27, 2.82, 9.75], [7.67, 5.56, 3.79]]}}, "density": {"method": "The volume that VASP's r²SCAN gave after the learned potential's quench.", "known_error": "Against 31 measured amorphous metals it was 3% high on average, and its root-mean-square error in a change was 9%.", "g_per_cm3": 8.51}}